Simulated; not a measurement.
{"formula": "Zn2RhF8", "space_group": "C2/m", "property": "orbital make-up of the electronic states", "method": {"name": "r²SCAN, with Löwdin's projections of the states", "program": "our DFT code", "known_error": "In our tests on 61 crystals, our DFT code and VASP agreed within 0.05 eV on a centre and 1 point on a share nine times in ten, but another choice of orbitals often changes a share by 10 to 60% of itself, and typically moves a centre by 0.1 eV, or by 0.3 for an early metal's d and 0.7 for a metal's p."}, "notes": ["Our DFT code projects the states on free atoms' orbitals, made orthogonal by Löwdin's method, and our own script averages over energy, so counts and shares are approximate.", "A shell's centre is the mean energy of the middle 80% of its filled states, over all its element's atoms, and its marks are the means around their 10% and 90% points. Its count includes its share of the bonds, so a formally empty shell has one too.", "What a shell has below the lowest energy that is counted, as in the 2s bands of N, O and F, is left out, so its count can be short.", "In our tests against measurement (in arXiv:1505.05245 and arXiv:2007.11150), r²SCAN put the d states of Zn and Cd 1.6 to 3.2 eV too high.", "Energies are from the valence-band top, and states are counted down to −12 eV, or −17 for Zn 3d. A shell may have gaps between its marks, so its centre is a mean and needn't be a level. Weight in a distant band can pull a mark far out, and the centre too.", "The shares of the highest filled and the lowest empty state are means over any states that are degenerate with them. Those within 0.3 eV can differ, since a flatter band nearby can outweigh that state.", "The rest of the states lies in shells that aren't named, such as most elements' outer s, or in no orbital, as between the atoms. Most metals' empty p shells aren't projected on, so their neighbours' counts and shares take in part of that weight.", "The remaining notes are on the crystal's structure and ground state.", "r²SCAN can choose the wrong magnetic order, or give one to a crystal that really has none."], "caution": "The crystal's structure or ground state is in some doubt; see the notes after the results.", "structure": {"cell": {"a": 9.241, "b": 6.808, "c": 4.186, "beta": 91.65}, "sites": [["Zn", "4i", 0.3786, 0, 0.2384], ["Rh", "2a", 0, 0, 0], ["F", "4i", 0.1723, 0, 0.281], ["F", "4i", 0.4051, 0, 0.7411], ["F", "8j", 0.0998, 0.2, 0.7765]], "relaxed_in": "r²SCAN", "starting_structure": "a calculated one from the Alexandria database"}, "values": {"filled_shells": {"Zn 3d": {"electrons_per_atom": 9.9, "centre_eV": -4.08, "lower_mark_eV": -5.7, "upper_mark_eV": -2.1}, "Rh 4d": {"electrons_per_atom": 6.6, "centre_eV": -3.2, "lower_mark_eV": -6.9, "upper_mark_eV": -0.2}, "F 2p": {"electrons_per_atom": 5.6, "centre_eV": -3.71, "lower_mark_eV": -6.2, "upper_mark_eV": -1.7}}, "shares_within_0.3_eV_of_the_valence_band_top_percent": {"Rh 4d": 60, "F 2p": 37, "Zn 3d": 1, "the rest": 2}, "shares_within_0.3_eV_of_the_conduction_band_bottom_percent": {"Rh 4d": 65, "F 2p": 32, "Zn 3d": 1, "the rest": 2}, "shares_of_the_highest_filled_state_percent": {"Rh 4d": 58, "F 2p": 41, "the rest": 1}, "shares_of_the_lowest_empty_state_percent": {"Rh 4d": 67, "F 2p": 28, "Zn 3d": 2, "the rest": 4}, "other_spins_edge_below_the_valence_band_top_eV": 0.27, "other_spins_edge_above_the_conduction_band_bottom_eV": 1.86, "top_and_bottom_have_opposite_spins": false}, "ground_state": {"method": "r²SCAN", "program": "our DFT code", "energy_above_hull_meV_per_atom": 55, "magnetic_order": "ferromagnetic", "kind_of_order_is_decided_in_this_method": false}, "notes_on_the_results": {"notes": ["The remaining notes are on the crystal's structure and ground state.", "The magnetic order is undecided, since the lowest states are too close to rank with confidence.", "The gap depends on the order: in r²SCAN and on the same k-points, another state, with opposed spins and no net moment, has a gap that is 0.06 eV wider.", "Without a U, the gap in r²SCAN of a compound with moments on an open d shell can be several times too narrow.", "The ground state leaves out spin–orbit coupling, which is strong on Rh, and can change or remove the moments, and with them the order and any gap."]}, "run_times": {"this_property": ["Our DFT code, r²SCAN single point with density of states (22 atoms, 105 k-points, 650-point k-mesh for the density of states, spin-polarised): 2.0 min on 16 vCPUs (AMD EPYC)."]}}